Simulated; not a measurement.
{"formula": "MgBeSe2", "space_group": "I-42d", "property": "elastic stiffness", "method": {"name": "r²SCAN, from the stresses under strains of about 1% with the atoms relaxed, at 0 K", "program": "dft", "known_error": "In our tests of r²SCAN on semiconductors and insulators without moments, the bulk modulus was typically 6% from the measured one (167 crystals), and the shear modulus 4%, mostly too high (57)."}, "notes": ["The constants are the independent ones, in Voigt's notation, with x along a and y in the plane of a and b.", "The first three moduli are a polycrystal's, as Hill's means of Reuss's and Voigt's bounds, and they give the sound speeds and the Debye temperature. The hydrostatic bulk modulus is a single crystal's, in the limit of zero pressure. The minimum conductivity is Cahill's estimate of what vibrations alone would carry in the same solid fully disordered, at high temperature, and isn't the crystal's.", "An elastically stable crystal can still have unstable vibrations.", "The remaining notes are on the crystal's structure and ground state.", "The gap in r²SCAN is typically 20 to 30% too narrow, by our tests."], "structure": {"cell": {"a": 5.644, "c": 10.715}, "sites": [["Mg", "4a", 0, 0, 0], ["Be", "4b", 0, 0, 0.5], ["Se", "8d", 0.2962, 0.25, 0.125]], "relaxed_in": "r²SCAN", "starting_structure": "a calculated one from the Alexandria database"}, "values": {"bulk_modulus_GPa": 62.5, "shear_modulus_GPa": 30.1, "young_modulus_GPa": 77.8, "poisson_ratio": 0.29, "elastically_stable": true, "elastic_constants_GPa": {"C11": 96.6, "C12": 47.8, "C13": 50.2, "C33": 76.5, "C44": 42.2, "C66": 36.2}, "density_g_per_cm3": 3.72, "hydrostatic_bulk_modulus_GPa": 62.2, "bulk_modulus_bounds_GPa": [62.2, 62.9], "shear_modulus_bounds_GPa": [28.0, 32.2], "universal_anisotropy_index": 0.77, "bulk_over_shear_modulus": 2.08, "young_moduli_along_x_y_z_GPa": [60.2, 60.2, 41.6], "linear_compressibilities_along_x_y_z_per_TPa": [4.38, 4.38, 7.33], "longitudinal_sound_speed_km_per_s": 5.25, "transverse_sound_speed_km_per_s": 2.84, "mean_sound_speed_km_per_s": 3.17, "debye_temperature_K": 341, "minimum_lattice_thermal_conductivity_W_per_m_K": 0.79}, "ground_state": {"method": "r²SCAN", "program": "dft", "energy_above_hull_meV_per_atom": 44, "magnetic_order": "none"}, "run_times": {"this_property": ["r²SCAN relaxation in a fixed cell for the elastic constants, 2 runs (8 atoms, 5×5×5 k-mesh, 4 steps): 9 to 11 s each on 16 vCPUs (AMD EPYC).", "r²SCAN relaxation in a fixed cell for the elastic constants, 3 runs (8 atoms, 5×5×5 k-mesh): from 8 s (1 step) to 24 s (4 steps) on 4 vCPUs (AMD EPYC), summing to 56 s.", "Together these used 9.1 vCPU-minutes."]}}